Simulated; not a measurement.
{"formula": "Cs2WO4", "space_group": "Pnma", "property": "spin–orbit splittings at the band edges", "method": {"name": "r²SCAN with spin–orbit coupling", "program": "dft", "known_error": "In our tests on 11 semiconductors with no atom heavier than tellurium, r²SCAN's split-off energies were typically 5% under the measured ones (in Carrier and Wei, arXiv:cond-mat/0403409), while its gaps are usually too narrow, and its spin splittings have had only one test against measurement (Sakano et al., arXiv:1205.3005)."}, "notes": ["The bands, and so the gap, were made self-consistent with spin–orbit coupling, with no atom moved.", "The crystal has an inversion, which with time reversal keeps every level twofold, so no band's spins are split.", "The remaining notes are on the crystal's structure and ground state.", "In a wide-gap oxide of Ti, V, Nb, Ta, Mo or W, the gap in r²SCAN is typically 0 to 15% below the measured edge of absorption, by our tests."], "values": {"r²SCAN_gap_without_the_coupling_eV": 5.53, "r²SCAN_gap_with_the_coupling_eV": 5.53, "valence_top_at": "Γ", "conduction_bottom_at": "Γ", "valence_spin_splitting_meV": 0, "valence_spin_splitting_coefficient_α_eV_Å": 0, "conduction_spin_splitting_meV": 0, "conduction_spin_splitting_coefficient_α_eV_Å": 0}, "structure": {"cell": {"a": 8.555, "b": 6.575, "c": 11.686}, "sites": [["Cs", "4c", 0.0084, 0.25, 0.208], ["Cs", "4c", 0.3298, 0.25, 0.9163], ["W", "4c", 0.2767, 0.25, 0.5784], ["O", "4c", 0.2056, 0.25, 0.4348], ["O", "4c", 0.4845, 0.25, 0.5792], ["O", "8d", 0.2056, 0.0281, 0.6489]], "relaxed_in": "r²SCAN", "starting_structure": "a calculated one from the Materials Project"}, "ground_state": {"method": "r²SCAN", "program": "dft", "energy_above_hull_meV_per_atom": 0, "magnetic_order": "none"}, "notes_on_the_results": {"notes": ["Without the coupling, neither edge is a threefold level that lies clear of the other bands, so no split-off energy is given."]}, "run_times": {"this_property": ["r²SCAN+SOC single point with band energies (28 atoms, 18 k-points, with a search for the band edges over many further k-points): 40 s on 16 vCPUs (AMD EPYC)."]}}